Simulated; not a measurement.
{"material": "amorphous La₀.₆Zr₀.₄O₁.₇ on SiGe₃", "family": "amorphous insulators on silicon, germanium and other cubic channels", "design": {"channel": "SiGe3", "host": "La", "guest": "Zr", "share": 0.4, "nitrogen": 0}, "what": "one cell of amorphous La₀.₆Zr₀.₄O₁.₇", "formula": "La22Zr15O63", "method": "Quenched from the melt with the learned potential PET-MAD, which also gave the vibrations, and relaxed with its cell in r²SCAN (our DFT code). The gap with vibrations is from one snapshot, so its difference from the gap at rest is noisy. A gap is at Γ. It passes over one filled level for every 20 anions, and up to as many empty ones that are spread over fewer than ten atoms. The optical permittivity is from r²SCAN in VASP.", "check_against_measurements": {"summary": "This method failed its check, against internal photoemission from one group on 12 channels and photoemission from seven groups on silicon. Between channels, a change in the insulator's conduction edge over the channel's valence edge was 0.68 eV off (root mean square), where 0.5 was allowed and predicting no change gives 0.70. A change of insulator was 0.69 eV off for electrons, against 0.64, and 0.87 for holes, against 0.92. Without silica, both were about twice as far off as predicting no change. Against internal photoemission, the conduction edges of insulators other than silica lay 0.5 eV too low on silicon, on average, and 0.5 eV too high on germanium. Barriers for holes were 0.7 eV too high on average, and Al₂O₃'s and HfO₂'s on silicon 0.9 to 2.3 eV too high. Nine of the alloy channels weren't compared, SiGe among them. The channel's gap, which the barrier for electrons subtracts, is unchecked, as are the density, the permittivity and the bonds.", "properties": {}}, "caveats": ["By our own rule, a cell is partly crystallised if its cations' strongest Bragg peak is over half a perfect crystal's. Glassy ones have 0.15 to 0.4 of it, and some lie between.", "The hybrid's gaps of these glasses can miss those of real films by about 2 eV either way. Silica's is 9.9 eV against a measured 8.9 (Afanas'ev and Stesmans, 2000)."], "quench_ps": 13.8, "partly_crystallised": false, "density_g_cm3": 5.628, "optical_permittivity_zz": 4.161, "gap_ev": {"r2scan": 4.139, "hse06": 5.177, "dielectric_dependent_pbe0": 5.841, "dielectric_dependent_pbe0_with_vibrations": 5.608}, "cations": {"La": {"anions_around": 6.818, "median_bond_angstrom": 2.491}, "Zr": {"anions_around": 6.067, "median_bond_angstrom": 2.107}}, "largest_force_left_ev_angstrom": 0.023, "structure_from_learned_potential": {"lattice_angstrom": [[11.706, 0.0, 0.0], [0.0, 11.706, 0.0], [0.0, 0.0, 11.706]], "sites_fractional": [["La", 0.2542, 0.3803, 0.9545], ["O", 0.2428, 0.7379, 0.1985], ["O", 0.7048, 0.3328, 0.9624], ["Zr", 0.8104, 0.4631, 0.5799], ["La", 0.1188, 0.6318, 0.4186], ["Zr", 0.1911, 0.3309, 0.3052], ["Zr", 0.3363, 0.8524, 0.3366], ["La", 0.3531, 0.0866, 0.1282], ["O", 0.2063, 0.1975, 0.1977], ["O", 0.9592, 0.9349, 0.2759], ["O", 0.6867, 0.6186, 0.1858], ["La", 0.2459, 0.6355, 0.7905], ["O", 0.4724, 0.394, 0.8834], ["O", 0.8401, 0.1696, 0.6164], ["O", 0.4333, 0.8985, 0.0875], ["Zr", 0.9951, 0.7149, 0.6708], ["La", 0.6178, 0.8069, 0.1855], ["O", 0.232, 0.4364, 0.7662], ["La", 0.0475, 0.5599, 0.0822], ["Zr", 0.7592, 0.7496, 0.5563], ["O", 0.1587, 0.7065, 0.6083], ["O", 0.2215, 0.2157, 0.4577], ["O", 0.0595, 0.3997, 0.9697], ["O", 0.4804, 0.9394, 0.7462], ["Zr", 0.3911, 0.1741, 0.4607], ["La", 0.4066, 0.133, 0.7591], ["O", 0.1983, 0.4623, 0.1958], ["O", 0.2307, 0.0462, 0.769], ["Zr", 0.8786, 0.2975, 0.268], ["La", 0.2795, 0.4259, 0.5732], ["La", 0.9025, 0.4309, 0.8547], ["O", 0.4192, 0.55, 0.6486], ["Zr", 0.6829, 0.114, 0.2257], ["O", 0.0245, 0.7897, 0.038], ["La", 0.12, 0.0613, 0.3315], ["La", 0.3796, 0.5581, 0.2219], ["O", 0.5301, 0.4939, 0.3481], ["La", 0.5549, 0.419, 0.7089], ["O", 0.9167, 0.6174, 0.5412], ["O", 0.5357, 0.1885, 0.1528], ["La", 0.4935, 0.6433, 0.4854], ["O", 0.3608, 0.2046, 0.9665], ["O", 0.6821, 0.01, 0.0829], ["O", 0.7376, 0.4917, 0.7388], ["O", 0.7159, 0.9457, 0.5427], ["Zr", 0.5387, 0.341, 0.28], ["La", 0.6438, 0.551, 0.0144], ["O", 0.3436, 0.0262, 0.3298], ["O", 0.8363, 0.1697, 0.1518], ["O", 0.4126, 0.2824, 0.6006], ["O", 0.003, 0.6742, 0.2582], ["O", 0.913, 0.8513, 0.527], ["Zr", 0.5417, 0.2765, 0.9901], ["O", 0.0457, 0.8714, 0.7447], ["O", 0.764, 0.9537, 0.8537], ["Zr", 0.6979, 0.1813, 0.5205], ["La", 0.5821, 0.9247, 0.9169], ["O", 0.7617, 0.7724, 0.3728], ["O", 0.3069, 0.5876, 0.4166], ["O", 0.5017, 0.4113, 0.1215], ["O", 0.3983, 0.8401, 0.4957], ["O", 0.3676, 0.3229, 0.3355], ["O", 0.6745, 0.7567, 0.9857], ["O", 0.5757, 0.1356, 0.8933], ["O", 0.7011, 0.5883, 0.5059], ["O", 0.1247, 0.4286, 0.4451], ["La", 0.0119, 0.2554, 0.5389], ["O", 0.4637, 0.6627, 0.0594], ["La", 0.7984, 0.1291, 0.9573], ["La", 0.8824, 0.99, 0.6906], ["O", 0.1768, 0.9564, 0.1321], ["La", 0.8147, 0.579, 0.3178], ["O", 0.9184, 0.443, 0.1985], ["La", 0.1974, 0.9336, 0.606], ["O", 0.5796, 0.1083, 0.6162], ["O", 0.8648, 0.3809, 0.4314], ["O", 0.4641, 0.7423, 0.2954], ["Zr", 0.3281, 0.7622, 0.0438], ["O", 0.8506, 0.5766, 0.9781], ["O", 0.2458, 0.592, 0.9861], ["Zr", 0.0732, 0.827, 0.1959], ["O", 0.1687, 0.8517, 0.3794], ["O", 0.0292, 0.2405, 0.3329], ["O", 0.372, 0.0448, 0.5695], ["O", 0.6698, 0.9615, 0.304], ["O", 0.8008, 0.1219, 0.3803], ["O", 0.5944, 0.7728, 0.6047], ["O", 0.828, 0.7603, 0.7179], ["La", 0.1218, 0.9679, 0.912], ["O", 0.5557, 0.1848, 0.3864], ["O", 0.0583, 0.0526, 0.5323], ["La", 0.8566, 0.7662, 0.9189], ["O", 0.9467, 0.3976, 0.6637], ["O", 0.0268, 0.6245, 0.8077], ["O", 0.2727, 0.8131, 0.8926], ["Zr", 0.5311, 0.9359, 0.5882], ["O", 0.9664, 0.078, 0.8711], ["O", 0.7048, 0.309, 0.2682], ["Zr", 0.8253, 0.9368, 0.3926], ["O", 0.6729, 0.3444, 0.5635]]}, "structure_after_r2scan": {"lattice_angstrom": [[11.459, -0.086, 0.111], [-0.086, 11.887, -0.213], [0.111, -0.213, 11.771]], "sites_fractional": [["La", 0.2591, 0.3885, 0.9541], ["O", 0.237, 0.7344, 0.1985], ["O", 0.7196, 0.319, 0.9589], ["Zr", 0.8159, 0.4638, 0.5934], ["La", 0.1113, 0.6193, 0.4063], ["Zr", 0.1959, 0.3304, 0.3068], ["Zr", 0.3443, 0.8631, 0.3113], ["La", 0.3566, 0.087, 0.1227], ["O", 0.2162, 0.1975, 0.1986], ["O", 0.955, 0.9342, 0.281], ["O", 0.6889, 0.6215, 0.1696], ["La", 0.2354, 0.6387, 0.7859], ["O", 0.4941, 0.3989, 0.8829], ["O", 0.8358, 0.1658, 0.6237], ["O", 0.4169, 0.8886, 0.1306], ["Zr", 0.9942, 0.7197, 0.6549], ["La", 0.6161, 0.8022, 0.1757], ["O", 0.2383, 0.4395, 0.7703], ["La", 0.0384, 0.5536, 0.0951], ["Zr", 0.7481, 0.7463, 0.5611], ["O", 0.16, 0.7079, 0.5943], ["O", 0.2281, 0.2196, 0.4588], ["O", 0.0603, 0.3975, 0.9735], ["O", 0.4867, 0.9565, 0.7356], ["Zr", 0.4033, 0.177, 0.463], ["La", 0.4085, 0.139, 0.7563], ["O", 0.2009, 0.4583, 0.1976], ["O", 0.2372, 0.0427, 0.7755], ["Zr", 0.8786, 0.2946, 0.2813], ["La", 0.2764, 0.426, 0.5703], ["La", 0.8978, 0.4089, 0.8624], ["O", 0.4022, 0.5697, 0.6479], ["Zr", 0.6746, 0.0997, 0.2343], ["O", 0.024, 0.7916, 0.0379], ["La", 0.1262, 0.0624, 0.3322], ["La", 0.3842, 0.5578, 0.2202], ["O", 0.5441, 0.5062, 0.3396], ["La", 0.5474, 0.4466, 0.7037], ["O", 0.9179, 0.6056, 0.536], ["O", 0.5466, 0.1951, 0.149], ["La", 0.4787, 0.6557, 0.4826], ["O", 0.3671, 0.2141, 0.9639], ["O", 0.6706, 0.9964, 0.0899], ["O", 0.7434, 0.4964, 0.752], ["O", 0.7189, 0.94, 0.5496], ["Zr", 0.543, 0.3462, 0.2735], ["La", 0.6419, 0.5492, 0.9993], ["O", 0.356, 0.0393, 0.3249], ["O", 0.8208, 0.1733, 0.1622], ["O", 0.4148, 0.2908, 0.6035], ["O", 0.9995, 0.681, 0.2572], ["O", 0.9145, 0.8409, 0.5265], ["Zr", 0.5473, 0.2748, 0.9866], ["O", 0.0476, 0.8728, 0.7411], ["O", 0.7672, 0.9466, 0.8558], ["Zr", 0.7101, 0.1985, 0.5165], ["La", 0.5841, 0.9133, 0.9002], ["O", 0.7496, 0.7627, 0.3809], ["O", 0.3044, 0.5743, 0.4129], ["O", 0.503, 0.4104, 0.1162], ["O", 0.4025, 0.8538, 0.4783], ["O", 0.374, 0.3335, 0.3431], ["O", 0.673, 0.7487, 0.969], ["O", 0.5789, 0.1253, 0.8995], ["O", 0.688, 0.5829, 0.5282], ["O", 0.1192, 0.4243, 0.4468], ["La", 0.0164, 0.2497, 0.5447], ["O", 0.4657, 0.6641, 0.0547], ["La", 0.7953, 0.1193, 0.9679], ["La", 0.8847, 0.9897, 0.6905], ["O", 0.1771, 0.9591, 0.1363], ["La", 0.7683, 0.5585, 0.3213], ["O", 0.9326, 0.4431, 0.2329], ["La", 0.2003, 0.9317, 0.5969], ["O", 0.5694, 0.1153, 0.5756], ["O", 0.8541, 0.3415, 0.4566], ["O", 0.4631, 0.7357, 0.2943], ["Zr", 0.3224, 0.752, 0.0431], ["O", 0.8583, 0.5651, 0.9802], ["O", 0.241, 0.5966, 0.9865], ["Zr", 0.0695, 0.8274, 0.1982], ["O", 0.1769, 0.8657, 0.3714], ["O", 0.0335, 0.2369, 0.3344], ["O", 0.3626, 0.0525, 0.5673], ["O", 0.6606, 0.9516, 0.3127], ["O", 0.7972, 0.1168, 0.3782], ["O", 0.5826, 0.7798, 0.6089], ["O", 0.8239, 0.7574, 0.7151], ["La", 0.1227, 0.9678, 0.9098], ["O", 0.5685, 0.1988, 0.3719], ["O", 0.0579, 0.0513, 0.5375], ["La", 0.8659, 0.7502, 0.9107], ["O", 0.9503, 0.3945, 0.6708], ["O", 0.025, 0.6376, 0.7934], ["O", 0.2881, 0.813, 0.8942], ["Zr", 0.5296, 0.9421, 0.5749], ["O", 0.9672, 0.0805, 0.8738], ["O", 0.7149, 0.3584, 0.2757], ["Zr", 0.819, 0.9254, 0.3969], ["O", 0.67, 0.3512, 0.5827]]}, "run_times": ["r²SCAN and HSE06 on the channel's crystal in our DFT code (8 atoms): 227 s on 16 vCPUs (AMD EPYC).", "melt, quench and vibrations of the glass with PET-MAD, 6 runs (100 atoms): 2,197 to 2,716 s each on 4 vCPUs (AMD EPYC).", "r²SCAN relaxation of the glass in our DFT code, 6 runs (100 atoms): 167 to 1,066 s each on 16 vCPUs (AMD EPYC, Intel Xeon).", "levels of the glass in our DFT code, once with HSE06 and twice with dielectric-dependent PBE0, 6 runs (100 atoms): 274 to 711 s each on 16 vCPUs (AMD EPYC, Intel Xeon).", "melt and quench of the insulator on the channel with PET-MAD, 10 runs (212 atoms): 461 to 1,265 s each on 16 vCPUs (AMD EPYC, Intel Xeon).", "r²SCAN relaxation of the stack in our DFT code, 10 runs (212 atoms): 205 to 737 s each on 16 vCPUs (AMD EPYC, Intel Xeon)."]}